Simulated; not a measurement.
{"formula": "Ba2CuAu", "space_group": "Pmc2_1", "property": "Bader charges", "method": {"name": "r²SCAN, with Bader's analysis of the density", "program": "our DFT code", "known_error": "In our tests on over 100 crystals, our DFT code's and VASP's mean charges of an element differed by 0.01 e in the median, and by about 0.3 e at most, in perchlorates, where our DFT code's match a calculation with all the electrons."}, "notes": ["A Bader charge is not an oxidation state: in a salt it's usually smaller, and in an alloy it also counts how the atoms share the space.", "Our own script averages the atoms' charges, and gives any maximum of the density on a bond between two like atoms of a non-metal or metalloid to those atoms.", "Electrons between the atoms, as in an electride, count as an atom's unless the density has a maximum there.", "The values leave out spin–orbit coupling."], "structure": {"cell": {"a": 4.703, "b": 6.47, "c": 8.639}, "sites": [["Ba", "2a", 0, 0.1232, 0], ["Ba", "2b", 0.5, 0.3753, 0.3609], ["Cu", "2a", 0, 0.3445, 0.6512], ["Au", "2b", 0.5, 0.1472, 0.7117]], "relaxed_in": "r²SCAN", "starting_structure": "a calculated one from the Open Quantum Materials Database"}, "values": {"mean_charges_e": {"Ba": 1.09, "Cu": -0.81, "Au": -1.36}, "mean_basin_volumes_Å3": {"Ba": 32.5, "Cu": 29.4, "Au": 37.1}}, "ground_state": {"method": "r²SCAN", "program": "our DFT code", "energy_above_hull_meV_per_atom": 33, "magnetic_order": "none"}, "run_times": {"this_property": ["Our DFT code, r²SCAN single point with Bader charges (8 atoms, 360 k-points): 59 s on 4 vCPUs (AMD EPYC)."]}}